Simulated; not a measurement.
{"formula": "MnRu3Al2", "space_group": "Cmmm", "property": "orbital make-up of the electronic states", "method": {"name": "r²SCAN, with Löwdin's projections of the states", "program": "our DFT code", "known_error": "In our tests on 61 crystals, our DFT code and VASP agreed within 0.05 eV on a centre and 1 point on a share nine times in ten, but another choice of orbitals often changes a share by 10 to 60% of itself, and typically moves a centre by 0.1 eV, or by 0.3 for an early metal's d and 0.7 for a metal's p."}, "notes": ["Our DFT code projects the states on free atoms' orbitals, made orthogonal by Löwdin's method, and our own script averages over energy, so counts and shares are approximate.", "A shell's centre is the mean energy of the middle 80% of its filled states, over all its element's atoms, and its marks are the means around their 10% and 90% points. Its count includes its share of the bonds, so a formally empty shell has one too.", "Energies are from the Fermi level, and states are counted down to −12 eV, or −17 for Al 3p. A shell may have gaps between its marks, so its centre is a mean and needn't be a level. Weight in a distant band can pull a mark far out, and the centre too.", "Densities of states are of both spins, and are converged to about 5%, except beside narrow peaks and in dips. Those at the Fermi level are averaged over about 0.1 eV, so beside a steep edge they take in its tail.", "The rest of the states lies in shells that aren't named, such as most elements' outer s, or in no orbital, as between the atoms. Most metals' empty p shells aren't projected on, so their neighbours' counts and shares take in part of that weight.", "The remaining notes are on the crystal's structure and ground state.", "r²SCAN can give a metal moments that are too large, or that the real one lacks, and can choose the wrong order."], "caution": "The crystal's structure or ground state is in some doubt; see the notes after the results.", "structure": {"cell": {"a": 4.214, "b": 12.619, "c": 2.992}, "sites": [["Mn", "2a", 0, 0, 0], ["Ru", "2c", 0.5, 0, 0.5], ["Ru", "4j", 0, 0.1658, 0.5], ["Al", "4i", 0, 0.3357, 0]], "relaxed_in": "r²SCAN", "starting_structure": "a calculated one from the Alexandria database"}, "values": {"filled_shells": {"Mn 3d": {"electrons_per_atom": 5.5, "centre_eV": -2.71, "lower_mark_eV": -4.6, "upper_mark_eV": -0.9}, "Ru 4d": {"electrons_per_atom": 7.5, "centre_eV": -2.3, "lower_mark_eV": -4.7, "upper_mark_eV": -0.5}, "Al 3p": {"electrons_per_atom": 2.1, "centre_eV": -3.55, "lower_mark_eV": -6.7, "upper_mark_eV": -0.8}}, "states_at_the_fermi_level_per_eV_per_atom": 0.51, "mean_states_per_eV_per_atom_in_ranges_from_the_fermi_level": {"−1.5 to 0 eV": 1.23, "−0.3 to 0 eV": 0.77, "0 to 0.3 eV": 0.39, "0 to 1.5 eV": 0.38}, "shares_at_the_fermi_level_percent": {"Ru 4d": 72, "Mn 3d": 10, "Al 3p": 9, "the rest": 9}, "states_at_the_fermi_level_per_eV_per_atom_of_its_element": {"Mn 3d": 0.3, "Ru 4d": 0.73, "Al 3p": 0.14}}, "ground_state": {"method": "r²SCAN", "program": "our DFT code", "energy_above_hull_meV_per_atom": 20, "magnetic_order": "ferromagnetic", "kind_of_order_is_decided_in_this_method": false}, "notes_on_the_results": {"notes": ["Within 1.5 eV of the Fermi level the density of states, per eV and atom and averaged over about 0.1 eV, is highest (1.60) at −1.25 eV. Within 1.5 eV of the Fermi level it is lowest (0.25) at +1.45 eV.", "The remaining notes are on the crystal's structure and ground state.", "The magnetic order is undecided, since the lowest states are too close to rank with confidence."]}, "run_times": {"this_property": ["Our DFT code, r²SCAN single point with density of states (6 atoms, 972 k-points, 6,358-point k-mesh for the density of states, spin-polarised): 48 s on 16 vCPUs (AMD EPYC)."]}}